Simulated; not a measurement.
{"formula": "YAgSnS3", "space_group": "P2_1/m", "property": "band gap", "method": {"name": "HSE06, without phonons or spin–orbit coupling, but for the values that name the coupling", "program": "dft", "known_error": "In our tests on 80 compounds of Cu or Ag, HSE06 missed the measured gap by 0.35 eV on average, and was usually too narrow."}, "notes": ["HSE06's band edges were sought on its k-mesh, at points where the ground state's bands lie at or near their edges, and where its own levels pointed to a narrower gap. So a place that symmetry doesn't fix is usually taken from those bands, and is only rough.", "The change that spin–orbit coupling makes to the gap is from HSE06 made self-consistent with it.", "Coordinates of k are in the reciprocal axes of the conventional cell."], "structure": {"cell": {"a": 7.486, "b": 4.026, "c": 9.6, "beta": 104.78}, "sites": [["Ag", "2e", 0.1125, 0.25, 0.0844], ["Y", "2e", 0.7163, 0.25, 0.6482], ["Sn", "2e", 0.3183, 0.25, 0.8086], ["S", "2e", 0.0443, 0.25, 0.3266], ["S", "2e", 0.5581, 0.25, 0.3595], ["S", "2e", 0.6906, 0.25, 0.9469]], "relaxed_in": "r²SCAN", "starting_structure": "a calculated one from the Open Quantum Materials Database"}, "values": {"band_gap_eV": 1.88, "gap_type": "indirect, but nearly direct", "valence_top_at": "near k = (0.29, 0.1, −0.15)", "conduction_bottom_at": "zone-boundary point k = (0.5, 0, −0.5)", "least_direct_gap_eV": 1.9, "least_direct_gap_at": "zone-boundary point k = (0.5, 0, −0.5)", "band_gap_with_spin_orbit_eV": 1.86, "least_direct_gap_with_spin_orbit_eV": 1.88}, "ground_state": {"method": "r²SCAN", "program": "dft", "energy_above_hull_meV_per_atom": 110, "band_gap_eV": 1.48, "band_gap_with_spin_orbit_eV": 1.46, "magnetic_order": "none"}, "run_times": {"this_property": ["HSE06 single point with band energies, 2 runs (12 atoms): 7 s (18 k-points, bands at 2 k-points) and 16 s (70 k-points, bands at 6 k-points) on 16 vCPUs (AMD EPYC).", "HSE06+SOC single point with band energies (12 atoms, 18 k-points, bands at 2 k-points): 2.2 min on 16 vCPUs (Intel Xeon).", "Together these used 42 vCPU-minutes."]}}